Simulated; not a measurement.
{"formula": "BaAl2(P2O7)2", "space_group": "P-1", "property": "Seebeck coefficient against doping and temperature", "of": {"carriers": "holes"}, "method": {"name": "Boltzmann equation at a constant relaxation time, on r²SCAN's bands with spin–orbit coupling", "program": "The DFT code and BoltzTraP2 26.3.1", "known_error": "In our only tests with gaps over 1 eV in r²SCAN, on three oxides and TiCoSb, whose gaps reach 2.2 eV, it fell short of all 14 measured coefficients, typically by a third."}, "notes": ["BoltzTraP2 interpolated the bands from 308 k-points that symmetry leaves distinct, and misses further points near the edges by about 1 meV.", "Each mass is that of one parabolic band with as many holes and the same conductivity or Seebeck coefficient.", "The values without an axis are for grains of all orientations side by side. In so low a symmetry the axes are the conductivity's principal ones, which are found anew at each doping and temperature.", "While one sign of carrier conducts, the coefficient depends on how the relaxation time changes with energy, and not on its length. The second set of values has scattering in proportion to the density of states, which in doped crystals missed measurements by more, nearly always falling short, and sometimes had the wrong sign.", "Doping only moves the Fermi level in the static crystal's bands, which is crude at 10²¹ per cm³. Phonon drag and polarons are left out, and whether the crystal can be so doped or so heated isn't calculated.", "The remaining notes are on the crystal's structure and ground state.", "The gap in r²SCAN is typically 20 to 30% too narrow, by our tests."], "caution": "Some of these results are doubtful; see the notes after them.", "values": {"net_doping_per_cm3": [1e+18, 1e+19, 1e+20, 1e+21], "seebeck_coefficient_microvolt_per_K": {"300 K": [725, 527, 329, 138], "600 K": [784, 585, 387, 189], "900 K": [812, 614, 415, 216]}, "seebeck_coefficient_with_scattering_by_density_of_states_microvolt_per_K": {"300 K": [683, 485, 289, 110], "600 K": [766, 567, 370, 178], "900 K": [807, 608, 410, 214]}, "seebeck_coefficient_by_axis_microvolt_per_K": {"best conducting": {"300 K": [727, 528, 331, 141], "600 K": [783, 585, 386, 188], "900 K": [808, 609, 411, 211]}, "second": {"300 K": [708, 509, 311, 113], "600 K": [760, 562, 363, 164], "900 K": [790, 592, 394, 195]}, "third": {"300 K": [775, 577, 378, 178], "600 K": [832, 633, 435, 235], "900 K": [859, 660, 462, 260]}}, "conductivity_over_relaxation_time_1e18_per_ohm_m_s": {"300 K": [0.0059, 0.059, 0.58, 5.1], "600 K": [0.0042, 0.042, 0.42, 3.8], "900 K": [0.0033, 0.033, 0.33, 3.0]}, "conductivity_over_relaxation_time_by_axis_1e18_per_ohm_m_s": {"best conducting": {"300 K": [0.011, 0.11, 1.1, 9.5], "600 K": [0.0078, 0.078, 0.78, 7.1], "900 K": [0.006, 0.06, 0.6, 5.6]}, "second": {"300 K": [0.0053, 0.053, 0.52, 4.2], "600 K": [0.0032, 0.032, 0.31, 2.7], "900 K": [0.0022, 0.022, 0.22, 2.0]}, "third": {"300 K": [0.0015, 0.016, 0.16, 1.7], "600 K": [0.0016, 0.016, 0.16, 1.6], "900 K": [0.0016, 0.016, 0.16, 1.6]}}, "fermi_level_below_the_valence_band_top_eV": {"300 K": [-0.16, -0.1, -0.04, 0.03], "600 K": [-0.38, -0.26, -0.14, -0.01], "900 K": [-0.61, -0.43, -0.25, -0.06]}, "conductivity_mass_in_electron_masses": {"300 K": [4.8, 4.8, 4.8, 5.5], "600 K": [6.7, 6.7, 6.8, 7.4], "900 K": [8.6, 8.6, 8.7, 9.3]}, "seebeck_mass_in_electron_masses": {"300 K": [6.0, 6.0, 6.0, 5.4], "600 K": [4.7, 4.7, 4.7, 4.4], "900 K": [3.9, 3.9, 3.9, 3.7]}, "highest_power_factor_over_relaxation_time_1e10_W_per_m_K2_s": {"300 K": 10, "600 K": 14, "900 K": 14}, "doping_at_that_power_factor_per_cm3": {"300 K": 6e+20, "600 K": 1e+21, "900 K": 1e+21}, "seebeck_coefficient_at_that_power_factor_microvolt_per_K": {"300 K": 181, "600 K": 189, "900 K": 216}, "gap_of_these_bands_eV": 6.34}, "structure": {"cell": {"a": 6.041, "b": 6.088, "c": 7.778, "alpha": 96.59, "beta": 102.3, "gamma": 104.67}, "sites": [["Ba", "1a", 0, 0, 0], ["Al", "2i", 0.3775, 0.6907, 0.2293], ["P", "2i", 0.1808, 0.4648, 0.8073], ["P", "2i", 0.4881, 0.2444, 0.3372], ["O", "2i", 0.0747, 0.6762, 0.2627], ["O", "2i", 0.2259, 0.6382, 0.9772], ["O", "2i", 0.2464, 0.6144, 0.6593], ["O", "2i", 0.3238, 0.3692, 0.2371], ["O", "2i", 0.3328, 0.3001, 0.8288], ["O", "2i", 0.4293, 0.0077, 0.2225], ["O", "2i", 0.4789, 0.2409, 0.5271]], "relaxed_in": "r²SCAN", "starting_structure": "a guess, made by putting other elements into another crystal's structure, and relaxing or resizing it with learned potentials"}, "ground_state": {"method": "r²SCAN", "program": "dft", "energy_above_hull_meV_per_atom": 0, "magnetic_order": "none"}, "notes_on_the_results": {"notes": ["The bands have a gap of 6.34 eV, against a gap of 6.34 eV without spin–orbit coupling.", "Within 0.3 eV of their top, the valence bands have maxima at the zone-boundary point k = (0, 0.5, −0.5) (one valley), at the zone-boundary point k = (0, 0, 0.5) (one valley, 0.10 eV lower) and at the zone-boundary point k = (0.5, 0, −0.5) (one valley, 0.20 eV lower). Here k is in the reciprocal axes of the conventional cell. Valleys with a barrier of under 15 meV between them count as one.", "The highest power factor is sought among the dopings of 10¹⁷ to 10²¹ per cm³ that give the coefficient the carriers' own sign, and leave the Fermi level within 0.5 eV of the gap. At 600 and 900 K it is still rising at one of those limits."]}, "run_times": {"this_property": ["r²SCAN+SOC single point with band energies, 3 runs (21 atoms, 45 k-points): from 25 s (bands at 53 k-points) to 97 s (bands at 221 k-points) on 16 vCPUs, summing to 2.6 min.", "BoltzTraP2, band interpolation and Boltzmann transport (21 atoms, 11 bands, 308 irreducible k-points): 8 s on 4 vCPUs (AMD EPYC).", "BoltzTraP2, band interpolation and search for valleys (21 atoms, 11 bands, 308 irreducible k-points): 3 s on 4 vCPUs (AMD EPYC).", "Together these used 42 vCPU-minutes."]}}